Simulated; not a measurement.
{"formula": "Li6SeBr2Cl2", "space_group": "C2/m", "property": "refractive index and optical absorption", "method": {"name": "r²SCAN by independent particles, moved to HSE06's gap, without excitons, local fields, phonons or spin–orbit coupling", "program": "dft", "known_error": "In our tests on 54 crystals with direct gaps over 1.2 eV, it missed the refractive index measured below the gap by 3% on average, while Abbe numbers were about a quarter too high, and absorption near the edge was often only half the measured."}, "notes": ["The remaining notes are on the crystal's structure and ground state.", "The gap in r²SCAN is typically 20 to 30% too narrow, by our tests."], "values": {"refractive_index_at_long_wavelengths": 1.68, "electronic_permittivity": 2.82, "refractive_index_at_589_nm": 1.71, "refractive_index_at_589_nm_by_polarisation": {"along b": 1.71, "at 3° from a": 1.71, "nearly perpendicular to the ab plane": 1.72}, "birefringence_at_long_wavelengths": 0.012, "birefringence_at_589_nm": 0.016, "abbe_number": 32, "onset_of_direct_absorption_at_1_per_μm_eV": 4.83, "onset_above_band_gap_eV": 0.14, "onset_of_direct_absorption_at_10_per_μm_eV": 5.76, "direct_absorption_at_589_nm_per_μm": 0, "efficiency_of_an_ideal_solar_cell_0.5_μm_thick_by_direct_absorption_percent": 0.0}, "structure": {"cell": {"a": 7.57, "b": 10.932, "c": 7.184, "beta": 120.51}, "sites": [["Li", "4i", 0.2455, 0, 0.8697], ["Li", "8j", 0.1553, 0.1837, 0.2448], ["Se", "2a", 0, 0, 0], ["Br", "4h", 0, 0.1997, 0.5], ["Cl", "4g", 0, 0.3451, 0]], "relaxed_in": "r²SCAN", "starting_structure": "a calculated one from the Alexandria database"}, "ground_state": {"method": "r²SCAN", "program": "dft", "energy_above_hull_meV_per_atom": 74, "magnetic_order": "none"}, "notes_on_the_results": {"notes": ["Every transition is moved up by 0.52 eV, which makes the least direct gap 4.78 eV, as in HSE06. The band gap in HSE06 is 4.69 eV, and without phonons nothing is absorbed between the two.", "The transition across r²SCAN's least direct gap, at Γ, is allowed: its Kane energy 2|p|²/m is 1.67 eV, as a mean over polarisations. That is summed over the 2 transitions within about 0.03 eV of the lowest.", "Some polarisation reaches 1 per μm at 4.79 eV, and at 4.94 eV all of them do, a spread of 0.14 eV. The first polarisation lies at 44° from c and the last along b, 90° apart.", "Up to 12 eV, the mean ε₂, smoothed by 0.1 eV, has peaks of 1.1 at 5.9 eV, 2.7 at 6.9 eV, 4.2 at 7.9 eV and 4.6 at 9.8 eV.", "The onsets share the error of HSE06's gap. In our tests on crystals other than halides to which it gave 4 to 6 eV, HSE06 missed 14 measured band gaps by 0.4 eV on average, nearly always too narrow, and 28 edges of absorption by as much, either way."]}, "run_times": {"this_property": ["HSE06 single point with band energies (11 atoms, 3×3×3 k-mesh, bands at 6 k-points): 15 s on 16 vCPUs (Intel Xeon).", "r²SCAN single point with independent-particle optics (11 atoms, 72 k-points, 36-point k-mesh for the optics, 79 bands, k·p interpolation between the k-points): 47 s on 4 vCPUs (Intel Xeon).", "r²SCAN single point with independent-particle optics (11 atoms, 72 k-points, 1 k-point for the optics, 25 empty bands): 20 s on 4 vCPUs (Intel Xeon).", "Together these used 8.5 vCPU-minutes."]}}